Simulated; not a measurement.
{"formula": "NdNi9Si2", "space_group": "I4_1/amd", "property": "Bader charges", "method": {"name": "r²SCAN, with Bader's analysis of the density", "program": "our DFT code", "known_error": "In our tests on ten compounds of lanthanides with 4f in the core, our DFT code's charge on the lanthanide was 0.03 to 0.08 e higher than VASP's, and no other element's differed by more."}, "notes": ["Sites are numbered by element in the order of the structure's list, and are given only where an element's atoms differ by 0.05 e or more.", "A Bader charge is not an oxidation state: in a salt it's usually smaller, and in an alloy it also counts how the atoms share the space.", "Our own script averages the atoms' charges, and gives any maximum of the density on a bond between two like atoms of a non-metal or metalloid to those atoms.", "Electrons between the atoms, as in an electride, count as an atom's unless the density has a maximum there.", "The remaining notes are on the crystal's structure and ground state.", "Nd is calculated as trivalent, with its 4f electrons held in the core, so their moment and levels are left out. Its PAW file is pslibrary's, regenerated with an added f projector that was set by agreement with VASP."], "structure": {"origin_choice": 2, "cell": {"a": 9.728, "c": 6.16}, "sites": [["Nd", "4a", 0, 0.75, 0.125], ["Ni", "4b", 0, 0.25, 0.375], ["Ni", "32i", 0.1249, 0.0463, 0.1887], ["Si", "8d", 0, 0, 0.5]], "relaxed_in": "r²SCAN", "starting_structure": "a calculated one from the Materials Project"}, "values": {"mean_charges_e": {"Nd": 1.63, "Ni": -0.28, "Si": 0.42}, "charges_of_unlike_sites_e": {"Ni1": -0.12, "Ni2": -0.3}, "mean_basin_volumes_Å3": {"Nd": 17.3, "Ni": 11.8, "Si": 10.9}}, "ground_state": {"method": "r²SCAN", "program": "our DFT code", "energy_above_hull_meV_per_atom": 0, "magnetic_order_without_4f_moments": "none"}, "run_times": {"this_property": ["Our DFT code, r²SCAN single point with Bader charges (24 atoms, 320 k-points): 41 s on 16 vCPUs (AMD EPYC)."]}}